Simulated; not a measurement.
{"formula": "NbRhGe", "space_group": "F-43m", "property": "band gap", "method": {"name": "HSE06, without phonons or spin–orbit coupling, but for the values that name the coupling", "program": "dft"}, "caution": "The crystal's structure or ground state is in some doubt; see the notes after the results.", "values": {"band_gap_eV": 1.34, "gap_type": "indirect", "valence_top_at": "W", "conduction_bottom_at": "X", "least_direct_gap_eV": 1.71, "least_direct_gap_at": "X", "band_gap_with_spin_orbit_eV": 1.33}, "structure": {"cell": {"a": 5.94}, "sites": [["Nb", "4a", 0, 0, 0], ["Rh", "4c", 0.25, 0.25, 0.25], ["Ge", "4b", 0.5, 0.5, 0.5]], "relaxed_in": "r²SCAN", "starting_structure": "a guess, made by putting other elements into a known structure and scaling its cell"}, "ground_state": {"method": "r²SCAN", "program": "dft", "energy_above_hull_meV_per_atom": 7, "band_gap_eV": 0.89, "magnetic_order": "none"}, "notes_on_the_results": {"notes": ["The gap with spin–orbit coupling is HSE06's, less the 0.01 eV that the coupling takes from the gap in r²SCAN on this structure.", "The remaining notes are on the crystal's structure and ground state.", "The crystal lies 7 meV per atom above another structure of this formula, one from the Materials Project in space group Pnma."], "on_the_method": {"known_error": "In our tests on 13 compounds of Ru, Rh or Os without moments, to which it gave under 2.3 eV, HSE06's gap was always wider than the measured one, by 0.35 eV on average."}}, "run_times": {"this_property": ["HSE06 single point with band energies (3 atoms, 7×7×7 k-mesh, bands at 3 k-points): 16 s on 16 vCPUs (AMD EPYC).", "r²SCAN+SOC single point with band energies (3 atoms, 6×6×6 k-mesh, with a search for the band edges over many further k-points): 9 s on 4 vCPUs (AMD EPYC).", "Together these used 4.9 vCPU-minutes.", "Of these, the runs added for a study of the band edges with spin–orbit coupling (methods run: r²SCAN+SOC) used 36 vCPU-seconds.", "A calculation may also rest on runs that weren't added for it."]}}